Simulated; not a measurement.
{"formula": "Ba3GeSe4", "space_group": "Pmn2_1", "property": "band gap under pressure", "method": {"name": "r²SCAN+rVV10, from cells of slightly less and more volume with the shape and atoms relaxed, at 0 K", "program": "dft", "known_error": "In our tests of r²SCAN on nine mostly stiff crystals without moments, the gap's dE/d ln V was on average 1.0 eV from the measured one and its dE/dP 7 meV per GPa, though a soft crystal's error per GPa can be many times that."}, "notes": ["The remaining notes are on the crystal's structure and ground state.", "The gap in r²SCAN+rVV10 is typically 20 to 30% too narrow, by our tests."], "caution": "Some of these results are doubtful; see the notes after them.", "values": {"gap_slope_with_pressure_meV_per_GPa": -67.5, "gap_slope_with_log_volume_eV": 2.34, "least_direct_gap_slope_with_log_volume_eV": 2.34, "hydrostatic_bulk_modulus_GPa": 34.6}, "structure": {"cell": {"a": 12.84, "b": 6.528, "c": 6.527}, "sites": [["Ba", "2a", 0, 0.2437, 0], ["Ba", "4b", 0.25, 0.2484, 0.4942], ["Ge", "2a", 0, 0.7837, 0.4587], ["Se", "2a", 0, 0.1672, 0.4966], ["Se", "2a", 0, 0.7482, 0.0749], ["Se", "4b", 0.244, 0.7489, 0.4927]], "relaxed_in": "r²SCAN+rVV10", "starting_structure": "a calculated one from the Alexandria database"}, "ground_state": {"method": "r²SCAN+rVV10", "program": "dft", "energy_above_hull_meV_per_atom": 90, "band_gap_eV": 2.26, "magnetic_order": "none"}, "notes_on_the_results": {"notes": ["With 2% less and more volume (steps of 0.02 in ln V), and the shape and atoms relaxed, the pressure changes by +0.73 and −0.66 GPa, which is a bulk modulus of 34.6 GPa. Each 1% of volume changes a by 0.37%, b by 0.32% and c by 0.31%.", "The r²SCAN+rVV10 gap changes by −48 meV when squeezed and by +46 meV when stretched, so dE/d ln V is 2.34 eV and dE/dP is −67.5 meV per GPa.", "The gap stays direct, so the least direct gap has nearly the same slope.", "Its elastic constants didn't settle whether the structure is mechanically stable, and these results are for it with its symmetry kept."]}, "run_times": {"this_property": ["r²SCAN+rVV10 relaxation in a fixed cell, 6 runs (16 atoms, 64 k-points): from 40 s to 87 s (both of those: 4 steps) on 16 vCPUs (Intel Xeon), summing to 6.2 min.", "r²SCAN+rVV10 single point with band energies, 3 runs (16 atoms, 18 k-points, bands at 28 k-points): 21 to 27 s each on 16 vCPUs (Intel Xeon), summing to 73 s.", "Together these used 2.0 vCPU-hours."]}}